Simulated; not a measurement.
{"property": "migration barrier of a dopant or an impurity", "host": "BN", "host_structure": "hexagonal", "guest": "Ar", "defect": "interstitial Ar", "charge": 0, "unpaired_electrons": 0, "choice_of_charge": "Only this charge was tried. It needn't be the stable one at a given Fermi level.", "definition": "The highest point of the lowest path that was found on which the guest can travel without end in at least one direction, counted from the defect's lowest form (a form is a relaxed local minimum), at a fixed charge and spin. As for diffusion in equilibrium, the path needn't pass through that form, though a guest that starts there has to get out of it first. The guest may take a host atom's site while that atom stays beside it (within 3.3 Å for the lowest form, unless the path has a lower one, and about 4.7 Å on the way, or 0.3 Å more in the larger cell). It leaves out the energy to form the defect, and any trapping at others.", "method": "Plane-wave PAW DFT in our DFT code, on the host's measured lattice (Wyckoff, Crystal Structures, volume 1, 1963), with the supercell fixed and all atoms free, but for one far atom in each layer, whose two coordinates along the layer were fixed to keep the layers in register. Forms were relaxed from many starts and joined by climbing-image elastic bands, in r²SCAN at 420 eV, in 128 sites with one mean-value k-point. The search then went on from its low forms and hops in 432 sites with the Γ point. In all it took 54 relaxations and 42 bands in r²SCAN. r²SCAN's barrier is from single points on the deciding structures, at 520 eV with one mean-value k-point. HSE06's adds to each of those the change from r²SCAN to HSE06 in the 128-site cell, where both relaxed the forms and the bands. HSE06 had no search of its own. The barrier has no spin polarisation. Single points at 420 eV, with the searches' k-points, then tested the lowest form and the highest saddle against r²SCAN's triplet and, if that lay under 2.5 eV above, against a start with opposite spins. Warnings about magnetism can come from those. There is no zero-point, thermal, spin–orbit or added dispersion term.", "known_errors": "Against measured barriers of interstitials, r²SCAN missed 13 in covalent semiconductors, mostly silicon, by 0.11 eV on average (at worst 0.75 too low); 5 of H, Li and He in TiO₂, SnO₂ and In₂O₃ by 0.42 eV on average (at worst 1.15 too low); and 10 loosely measured ones, most in nitrides, by 0.43 eV on average (at worst 1.15 too low). HSE06 did about as well. None was of a halogen or in HfO₂, ZrO₂ or Al₂O₃, and a measured barrier can include trapping or be along a harder direction. The search can miss a lower form or path. A second one, with other random starts and twice the effort, moved 3 of 97 barriers by over 0.1 eV. VASP, on the same structures, came within 0.02 eV of 18 r²SCAN barriers of closed-shell defects in hosts with a gap, on average, and 0.11 at worst.", "migration_barrier_eV": {"r2SCAN": 0.04, "HSE06": 0.06}, "r2SCAN_barrier_is_for_travel": "within the (0 0 1) plane", "directions": {"about": "These are r²SCAN's as relaxed, and those by extent count from form A. Directions and planes are in the conventional cell, and stand for their equivalents, which together may span more dimensions than one path does. All but the lowest had a lighter search, and so are upper bounds.", "r2SCAN_barriers_by_extent_of_travel_eV": {"within the (0 0 1) plane": 0.04}}, "path": {"about": "Structures and energies here are r²SCAN's as relaxed, before the final single points, and energies count from form A. A letter stands for all of a form's copies by symmetry, and a hop may be taken either way. Up to five of the lowest forms are listed, with those on the path. Other atoms than those named may lie well off their sites.", "forms": {"A": {"r2SCAN_energy_eV": 0.0, "is": "Ar between the sites. Nearest to the guest are 6 B at 2.68 to 2.79 Å and at least 6 N at 2.73 to 2.82 Å."}, "B": {"r2SCAN_energy_eV": 11.57, "is": "Ar between the sites, with a displaced N atom 2.7 Å from it. Nearest to the guest are 1 B at 2.01 Å and 1 B at 2.49 Å."}}, "hops": [{"hop": 1, "between": ["A", "A"], "largest_moves": "Ar by 2.4 Å", "r2SCAN_energies_along_it_eV": [0.0, 0.0, 0.01, 0.02, 0.04, 0.04, 0.04, 0.02, 0.0, 0.0], "is_the_highest": true}], "a_sequence_of_hops_that_repeats": [1], "at_the_highest_saddle": "Nearest to the guest are 1 B at 2.43 Å, 4 N at 2.57 to 2.81 Å and 3 B at 2.67 to 2.78 Å."}, "r2SCAN_as_relaxed_by_sites_in_the_supercell_eV": {"128": 0.05, "432": 0.04, "128, for the larger cell's form and saddle": 0.05}, "structures": {"about": "The cells are the host's measured ones. The atoms are those within 4.5 Å of the guest, in Å from it, as r²SCAN relaxed them. The saddle needn't lie beside the lowest form.", "space_group": "P6_3/mmc (194)", "conventional_cell_ang": [[2.504, 0.0, 0.0], [-1.252, 2.169, 0.0], [0.0, 0.0, 6.661]], "supercell_ang": [[15.024, 0.0, 0.0], [-7.512, 13.011, 0.0], [0.0, 0.0, 19.983]], "lowest_form": ["Ar 0.00 0.00 0.00", "B -1.12 0.69 2.34", "B -1.11 -0.76 -2.33", "B 0.14 1.42 -2.32", "N -1.12 0.70 -2.39", "N -1.12 -0.77 2.39", "B 0.14 -1.49 2.30", "N 0.15 1.43 2.37", "B 1.40 0.69 2.29", "B 1.40 -0.76 -2.29", "N 0.15 -1.50 -2.35", "N 1.41 0.69 -2.33", "N 1.41 -0.77 2.32", "N -2.36 1.41 2.10", "B -2.36 1.41 -2.11", "N -2.36 -1.48 -2.09", "B -2.36 -1.48 2.11", "N 0.14 2.85 -2.07", "B 0.14 2.85 2.09", "N 0.14 -2.92 2.06", "B 0.15 -2.92 -2.08", "N 2.64 1.41 2.05", "B 2.65 1.41 -2.07", "N 2.65 -1.48 -2.04", "B 2.64 -1.48 2.06", "B -3.61 0.69 1.95", "N -3.61 0.69 -1.96", "B -3.61 -0.76 -1.95", "N -3.61 -0.76 1.95", "B -2.36 2.85 1.95", "N -2.36 2.85 -1.95", "B -1.11 3.58 -1.94", "N -1.11 3.57 1.95", "B -2.36 -2.92 -1.94", "N -2.36 -2.92 1.94", "B -1.11 -3.65 1.93", "N -1.10 -3.64 -1.94", "N 1.39 3.57 1.93", "B 1.40 3.57 -1.93", "B 2.65 2.85 1.92", "N 2.65 2.85 -1.93", "B 1.39 -3.65 1.92", "N 1.39 -3.64 -1.93", "N 2.65 -2.92 1.92", "B 2.65 -2.92 -1.92", "B 3.89 0.69 1.91", "N 3.90 0.69 -1.92", "N 3.89 -0.76 1.92", "B 3.90 -0.76 -1.91"], "highest_saddle": ["Ar 0.00 0.00 0.00", "B 0.16 -0.08 -2.43", "N 0.17 -0.09 2.56", "B -1.09 0.64 2.35", "N -1.11 0.65 -2.40", "B 0.16 -1.53 2.31", "B 1.41 0.64 2.31", "N 0.16 -1.54 -2.34", "N 1.42 0.65 -2.33", "N -2.34 -0.08 2.16", "B -2.35 -0.08 -2.16", "N -1.09 2.08 2.16", "B -1.10 2.09 -2.16", "B -1.09 -2.25 -2.13", "N -1.09 -2.25 2.13", "B 1.41 2.08 -2.12", "N 1.41 2.08 2.13", "B 1.41 -2.25 -2.11", "N 1.41 -2.25 2.11", "B 2.66 -0.08 -2.10", "N 2.66 -0.08 2.11", "N -2.34 -1.52 -2.06", "B -2.34 -1.53 2.07", "N 0.16 2.81 -2.06", "B 0.16 2.81 2.07", "N 2.66 -1.52 -2.03", "B 2.66 -1.53 2.04", "B -3.59 0.64 1.96", "N -3.59 0.64 -1.95", "B -2.34 2.80 1.96", "N -2.34 2.81 -1.95", "N -1.09 -3.69 -1.92", "B -1.09 -3.69 1.93", "N 2.66 2.81 -1.92", "B 2.66 2.80 1.93", "N 1.41 -3.69 -1.91", "B 1.41 -3.69 1.92", "N 3.91 0.64 -1.91", "B 3.91 0.64 1.92"]}, "warnings_in_any_run_including_those_set_aside": {"cutoff_below_recommended": "The cutoff of 420 eV is below the recommended 510 eV.", "barrier_in_doubt": "The path is highest at an end point, so it has no barrier, to the accuracy of force_tolerance.", "neb_end_point": "The last end point has a residual force of 0.294 eV/Å, so the barrier from this end point is underestimated.", "lost_moment": "An atom or the cell lost its initial magnetic moment."}, "run_times": ["a first look at one charge, with several r²SCAN relaxations side by side, in our DFT code (129 atoms): 167 s on 16 vCPUs (AMD EPYC).", "a stretch of the search, which is many r²SCAN relaxations and elastic bands, in our DFT code, 2 runs (129 to 433 atoms): 3,103 to 4,600 s each on 16 vCPUs (AMD EPYC).", "r²SCAN single point, in our DFT code, 2 runs (129 atoms): 17 to 21 s each on 16 vCPUs (AMD EPYC).", "r²SCAN single point, at the higher cutoff and on the finer mesh, in our DFT code, 2 runs (433 atoms): 72 to 82 s each on 16 vCPUs (AMD EPYC).", "relaxations in r²SCAN and then in HSE06, in our DFT code (129 atoms): 119 s on 16 vCPUs (AMD EPYC).", "elastic bands in r²SCAN and then in HSE06, with their ends' relaxations, in our DFT code (129 atoms): 407 s on 16 vCPUs (AMD EPYC).", "HSE06 single point, in our DFT code (129 atoms): 76 s on 16 vCPUs (AMD EPYC).", "r²SCAN single points that test a closed shell against spin-polarised states, in our DFT code, 3 runs (129 to 433 atoms): 46 to 222 s each on 16 vCPUs (AMD EPYC)."]}